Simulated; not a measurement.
{"formula": "Cs2SiTeS2", "space_group": "C2/m", "property": "spin–orbit splittings at the band edges", "method": {"name": "r²SCAN with spin–orbit coupling", "program": "dft", "known_error": "In our tests on 11 semiconductors with no atom heavier than tellurium, r²SCAN's split-off energies were typically 5% under the measured ones (in Carrier and Wei, arXiv:cond-mat/0403409), while its gaps are usually too narrow, and its spin splittings have had only one test against measurement (Sakano et al., arXiv:1205.3005)."}, "notes": ["The bands, and so the gap, were made self-consistent with spin–orbit coupling, with no atom moved.", "The crystal has an inversion, which with time reversal keeps every level twofold, so no band's spins are split.", "Coordinates of k are in the reciprocal axes of the conventional cell.", "The remaining notes are on the crystal's structure and ground state.", "The gap in r²SCAN+rVV10 is typically 20 to 30% too narrow, by our tests."], "structure": {"cell": {"a": 14.574, "b": 7.477, "c": 10.283, "beta": 126.56}, "sites": [["Cs", "4i", 0.0921, 0, 0.3397], ["Cs", "4i", 0.3228, 0, 0.2157], ["Si", "4i", 0.3936, 0, 0.8286], ["Te", "4i", 0.2033, 0, 0.7712], ["S", "4g", 0, 0.2844, 0], ["S", "4i", 0.39, 0, 0.6245]], "relaxed_in": "r²SCAN+rVV10", "starting_structure": "a calculated one from the Open Quantum Materials Database"}, "values": {"r²SCAN_gap_without_the_coupling_eV": 2.73, "r²SCAN_gap_with_the_coupling_eV": 2.68, "valence_top_at": "Γ", "conduction_bottom_at": "zone-boundary point k = (1, 0, −0.5)", "valence_spin_splitting_meV": 0, "valence_spin_splitting_coefficient_α_eV_Å": 0, "conduction_spin_splitting_meV": 0, "conduction_spin_splitting_coefficient_α_eV_Å": 0}, "ground_state": {"method": "r²SCAN+rVV10", "program": "dft", "energy_above_hull_meV_per_atom": 15, "magnetic_order": "none"}, "notes_on_the_results": {"notes": ["Without the coupling, neither edge is a threefold level that lies clear of the other bands, so no split-off energy is given."]}, "run_times": {"this_property": ["r²SCAN single point, 2 runs (12 atoms): 12 s (24 k-points) and 37 s (96 k-points) on 4 vCPUs (Intel Xeon).", "r²SCAN single point with band energies (12 atoms, 24 k-points, bands at 65 k-points): 14 s on 16 vCPUs (Intel Xeon).", "r²SCAN single point with band energies (12 atoms, 24 k-points, bands at 22 k-points): 24 s on 4 vCPUs (Intel Xeon).", "r²SCAN+SOC single point with band energies (12 atoms, 24 k-points, with a search for the band edges over many further k-points): 29 s on 16 vCPUs (Intel Xeon).", "Together these used 16 vCPU-minutes."]}}